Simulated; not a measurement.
{"reaction": "ZnH(NiPr2) → ZnH(NHiPr) + propene", "what": "Loss of an alkene from NiPr2 in (diisopropylamido)hydridozinc, in the gas", "ligands": {"NiPr2": "diisopropylamido", "NHiPr": "isopropylamido"}, "about": "Each species is calculated as one uncharged molecule in vacuum, in its lowest form found, whatever its form in a real solid, liquid or vapour. Molecules are chosen to fill series, and some have never been made.", "series": ["Loss of an alkene from NiPr2 in MH(NiPr2), in the gas", "Loss of an alkene from X in ZnHX, in the gas", "Loss of an alkene from NiPr2 in Zn(NiPr2)Z, in the gas"], "method": {"program": "The DFT code, in Gaussian basis sets, with all electrons and scalar relativity (X2C).", "structures": "Shapes, conformers and spins were searched with the learned potential OrbMol-v2. The lowest few of each spin were then relaxed in PBE0-D3(BJ), which also gave the harmonic vibrations. That used x2c-TZVPPall on C and H, and the energies' basis on other atoms.", "energies": "Single points on those structures, each with a search for lower electronic states, in x2c-TZVPPall (quadruple zeta from K on) with added diffuse functions, and with no counterpoise correction. Open shells are unrestricted, and so is a singlet where that lowers it. Each species has the spin that is lowest in ωB97M-V, which is the main method. ωB97M(2) is a double hybrid.", "CCSD(T)": "On restricted Hartree–Fock orbitals, in x2c-TZVPPall, plus MP2's change on going to x2c-QZVPPall with added diffuse functions. Hf to Hg instead have cc-pwCVTZ-PP and cc-pwCVQZ-PP, with core potentials. The valence is correlated, with any shells just under it, and the rest is frozen. It isn't extrapolated to a complete basis.", "thermal_terms": "An ideal gas at 1 bar, of rigid rotors with PBE0-D3(BJ)'s unscaled harmonic vibrations. The entropy of modes under about 100 cm⁻¹ is damped by Grimme's formula. Only one conformer counts, so entropies and free energies of floppy molecules are rough. All the methods share these terms, and the spin–orbit shift.", "charges_and_bond_orders": "Intrinsic charges and spin populations come from the DFT code's own form of intrinsic atomic orbitals, and bond orders are Wiberg–Mayer indices in similar orbitals.", "spin_orbit_coupling": "Only degenerate radicals' first-order lowering is counted, from their PBE0 orbitals, or for a free atom from the DFT code's built-in PBE atom."}, "check_against_measurements": "This kind of step is unchecked, as the check had no such case. On 16 measured enthalpies of reductive elimination (of H2, CH4, SiH4 or a halogen, mostly from groups 13 and 14), ωB97M-V is off by a mean of 11 kJ/mol (3.7%), and passes the marks that were set beforehand.", "check_of_the_search": "Of 139 random reactions that were searched again, with 2.5 times the effort and other random starts, 0 of 263 species and 2 of 32 saddles came out over 4 kJ/mol lower. The largest fall in a barrier was 41 kJ/mol (13%). The reaction enthalpies moved by a mean of 0.1 kJ/mol (0.04%). That leaves out 1 whose repeat hadn't ended.", "products_less_reactants": {"enthalpy_at_298_K_kJ_per_mol": {"ωB97M-V": 73.1, "PBE0-D3(BJ)": 83.1, "r²SCAN-D4": 77.2, "ωB97M(2)": 78.6, "CCSD(T)": 79.3}, "agreement": "The 5 values agree on its sign. They span 10 kJ/mol, or 14% of ωB97M-V's.", "its_parts_kJ_per_mol": {"ωB97M-V electronic energy": 82.1, "spin–orbit shift": 0.0, "PBE0-D3(BJ) zero-point energy": -11.7, "heating to 298 K": 2.7}, "PBE0-D3(BJ)_entropy_at_298_K_J_per_mol_K": 193, "ωB97M-V_Gibbs_energy_at_1_bar_kJ_per_mol": {"298 K": 16, "500 K": -24, "700 K": -64}, "D3(BJ)_dispersion's_part_of_PBE0's_value_kJ_per_mol": 16.8}, "barrier": {"path": "One step, in the reactant's spin, in which a hydrogen moves from the alkyl group's second carbon to the ligand's donor atom, whose bond to that group breaks. No other mechanism was searched, and one may be faster.", "search": "It's the lowest found in 32 tries with the learned potential OrbMol-v2, refined in PBE0-D3(BJ). Only the potential's own saddle, which lies close by, was followed downhill to both sides.", "check_against_measurements": "This kind of step is unchecked, as the check had no such case. A check on 9 measured activation energies (of β-hydride elimination from alkyls of B, Al and Ga, and of the decay of SiH4, Si2H6 and GeH4) missed its marks, as only 5 gave a saddle in PBE0. With ωB97M-V added for such saddles, 9 of the same cases give one, and ωB97M-V is off by a mean of 10 kJ/mol (6.3%), and most on Si2H6, whose saddle lies under its products. Its changes between like molecules are 83% off, and too few are clear for a verdict.", "from_the_separate_reactants_to_the_saddle_without_tunnelling": {"enthalpy_at_298_K_kJ_per_mol": {"ωB97M-V": 262.5, "PBE0-D3(BJ)": 254.8, "r²SCAN-D4": 252.2, "ωB97M(2)": 265.6, "CCSD(T)": 261.0}, "agreement": "The 5 values agree on its sign. They span 13 kJ/mol, or 5% of ωB97M-V's.", "its_parts_kJ_per_mol": {"ωB97M-V electronic energy": 278.8, "spin–orbit shift": 0.0, "PBE0-D3(BJ) zero-point energy": -15.7, "heating to 298 K": -0.5}, "PBE0-D3(BJ)_entropy_at_298_K_J_per_mol_K": 0, "ωB97M-V_Gibbs_energy_at_1_bar_kJ_per_mol": {"298 K": 263, "500 K": 262, "700 K": 262}, "D3(BJ)_dispersion's_part_of_PBE0's_value_kJ_per_mol": -2.4}, "saddle_in_PBE0-D3(BJ)": {"imaginary_wavenumber_cm⁻¹": 959, "breaking": [{"bond": "C–H", "length_Å": 1.719, "order": 0.29}, {"bond": "N–C", "length_Å": 1.55, "order": 0.86}], "forming": [{"bond": "N–H", "length_Å": 1.144, "order": 0.57}], "moving_hydrogen's_intrinsic_charge_e": 0.27, "centre's_intrinsic_charge_e": 1.14, "atoms_Å": "Zn 0.000 0.000 0.000; H -0.820 -1.063 -0.688; C 1.017 2.247 -1.478; C 1.599 2.436 -0.094; C 1.161 3.708 0.558; N 0.930 1.403 0.848; C 1.745 1.063 2.029; C 2.875 0.107 1.702; C 0.842 0.512 3.115; H -0.063 2.434 -1.457; H 1.449 2.969 -2.171; H 1.202 1.248 -1.894; H 2.671 2.209 -0.105; H 0.798 4.464 -0.138; H 1.895 4.142 1.238; H 0.335 2.328 1.165; H 2.165 2.012 2.383; H 2.485 -0.869 1.392; H 3.503 -0.053 2.581; H 3.509 0.486 0.900; H 0.375 -0.429 2.801; H 1.414 0.304 4.021; H 0.052 1.223 3.362"}}, "rates": {"method": "Transition-state theory for this one path, with no tunnelling or recrossing. It's capped where the step or its reverse would outrun the collisions of hard spheres 5 Å across. It's the forward rate alone, in the high-pressure limit, so a small molecule at a reactor's pressure can be far slower, and a surface far faster. The rates aren't checked against measurements, and an error of 10 kJ/mol changes one 8-fold at 300 °C. The methods share their entropies, whose error can be tenfold too, and isn't in the spread.", "200 °C": {"log10_of_the_rate_per_s": {"ωB97M-V": -16.0, "PBE0-D3(BJ)": -15.1, "r²SCAN-D4": -14.8, "ωB97M(2)": -16.3, "CCSD(T)": -15.8}, "spread_across_methods_in_powers_of_ten": 1.5, "in_ωB97M-V": {"set_by": "the saddle", "ΔH_kJ_per_mol": 263, "log10_of_the_prefactor_of_exp(−ΔH/RT)_per_s": 13.0}}, "300 °C": {"log10_of_the_rate_per_s": {"ωB97M-V": -10.8, "PBE0-D3(BJ)": -10.1, "r²SCAN-D4": -9.9, "ωB97M(2)": -11.1, "CCSD(T)": -10.7}, "spread_across_methods_in_powers_of_ten": 1.2, "in_ωB97M-V": {"set_by": "the saddle", "ΔH_kJ_per_mol": 263, "log10_of_the_prefactor_of_exp(−ΔH/RT)_per_s": 13.1}}, "400 °C": {"log10_of_the_rate_per_s": {"ωB97M-V": -7.2, "PBE0-D3(BJ)": -6.6, "r²SCAN-D4": -6.4, "ωB97M(2)": -7.4, "CCSD(T)": -7.1}, "spread_across_methods_in_powers_of_ten": 1.0, "in_ωB97M-V": {"set_by": "the saddle", "ΔH_kJ_per_mol": 263, "log10_of_the_prefactor_of_exp(−ΔH/RT)_per_s": 13.2}}}, "species": [{"species": "ZnH(NiPr2)", "name": "(diisopropylamido)hydridozinc", "formula": "C6H15NZn", "spin": "singlet", "starts_relaxed": {"by the learned potential": 40, "by DFT, until clearly higher": 3}, "in_PBE0-D3(BJ)": {"bonds_to_the_centre": [{"ligand": "H", "count": 1, "distances_Å": {"Zn–H": 1.506}, "bond_order": 0.63, "relaxed_force_constant_N_per_m": 235, "ligand's_intrinsic_charge_e": -0.47}, {"ligand": "NiPr2", "count": 1, "distances_Å": {"Zn–N": 1.816}, "bond_order": 0.45, "relaxed_force_constant_N_per_m": 330, "ligand's_intrinsic_charge_e": -0.7}], "angles_degrees": {"H–Zn–N": [180]}, "centre's_charge_e": {"intrinsic": 1.17, "Bader": 0.87}, "dipole_moment_D": 0.88, "highest_filled_level_eV": -5.72, "orbital_gap_eV": 5.52, "zero_point_energy_kJ_per_mol": 526.2, "entropy_at_298_K_J_per_mol_K": 431, "strongest_harmonic_infrared_bands_[cm⁻¹,km/mol]": [[1222, 102], [2005, 138], [2970, 65], [3112, 59], [3126, 128]], "atoms_Å": "Zn 0.000 0.000 0.000; H -0.836 -1.098 -0.604; C 0.613 2.563 -1.320; C 1.115 2.627 0.111; C 0.359 3.708 0.881; N 1.008 1.323 0.729; C 1.746 1.127 1.957; C 3.253 1.028 1.730; C 1.246 -0.119 2.665; H -0.445 2.271 -1.342; H 0.683 3.534 -1.813; H 1.187 1.840 -1.906; H 2.173 2.929 0.069; H 0.510 4.692 0.429; H 0.689 3.767 1.919; H -0.711 3.486 0.880; H 1.568 1.977 2.634; H 3.482 0.148 1.123; H 3.790 0.945 2.678; H 3.639 1.905 1.208; H 1.405 -1.006 2.038; H 1.785 -0.292 3.598; H 0.181 -0.040 2.895"}}, {"species": "ZnH(NHiPr)", "name": "hydrido(isopropylamido)zinc", "formula": "C3H9NZn", "spin": "singlet", "starts_relaxed": {"by the learned potential": 32, "by DFT, until clearly higher": 2}, "in_PBE0-D3(BJ)": {"bonds_to_the_centre": [{"ligand": "H", "count": 1, "distances_Å": {"Zn–H": 1.504}, "bond_order": 0.63, "relaxed_force_constant_N_per_m": 238, "ligand's_intrinsic_charge_e": -0.47}, {"ligand": "NHiPr", "count": 1, "distances_Å": {"Zn–N": 1.802}, "bond_order": 0.47, "relaxed_force_constant_N_per_m": 347, "ligand's_intrinsic_charge_e": -0.71}], "angles_degrees": {"H–Zn–N": [179]}, "centre's_charge_e": {"intrinsic": 1.17, "Bader": 0.88}, "dipole_moment_D": 0.73, "highest_filled_level_eV": -6.12, "orbital_gap_eV": 5.79, "zero_point_energy_kJ_per_mol": 305.2, "entropy_at_298_K_J_per_mol_K": 359, "strongest_harmonic_infrared_bands_[cm⁻¹,km/mol]": [[1216, 49], [1307, 74], [2018, 119], [2952, 57], [3113, 57]], "atoms_Å": "Zn 0.000 0.000 0.000; H 1.385 -0.418 0.411; C -0.909 1.147 -2.667; C -2.098 1.036 -1.731; C -3.195 0.182 -2.353; N -1.668 0.512 -0.454; H -1.197 1.567 -3.632; H -0.478 0.156 -2.852; H -0.134 1.791 -2.242; H -2.504 2.052 -1.601; H -4.048 0.095 -1.677; H -3.554 0.616 -3.291; H -2.820 -0.825 -2.554; H -2.435 0.378 0.186"}}, {"species": "propene", "name": "propene", "formula": "C3H6", "smiles": "C=CC", "spin": "singlet"}], "run_times": ["search over shapes, conformers and spins, with the learned potential OrbMol-v2, 3 runs (9 to 23 atoms): 18 to 191 s each on 4 vCPUs (AMD EPYC).", "PBE0-D3(BJ) relaxations and vibrations, in the DFT code (23 atoms): 365 s on 8 vCPUs (AMD EPYC).", "single points in four functionals, with PBE0's charges and bond orders, in the DFT code, 2 runs (23 atoms): 194 to 203 s each on 8 vCPUs (AMD EPYC).", "PBE0-D3(BJ) relaxations and vibrations, in the DFT code, 2 runs (9 to 14 atoms): 12 to 192 s each on 4 vCPUs (AMD EPYC).", "single points in four functionals, with PBE0's charges and bond orders, in the DFT code, 2 runs (9 to 14 atoms): 27 to 127 s each on 4 vCPUs (AMD EPYC).", "CCSD(T) in a triple-zeta basis, and MP2 in a quadruple-zeta one, in the DFT code, 2 runs (23 atoms): 591 to 611 s each on 32 vCPUs (AMD EPYC).", "CCSD(T) in a triple-zeta basis, and MP2 in a quadruple-zeta one, in the DFT code (14 atoms): 95 s on 16 vCPUs (AMD EPYC).", "CCSD(T) in a triple-zeta basis, and MP2 in a quadruple-zeta one, in the DFT code (9 atoms): 7 s on 8 vCPUs (AMD EPYC).", "search for the saddle point, with the learned potential OrbMol-v2 (23 atoms): 425 s on 4 vCPUs (AMD EPYC).", "PBE0-D3(BJ) saddle search and vibrations, in the DFT code (23 atoms): 249 s on 8 vCPUs (AMD EPYC)."]}